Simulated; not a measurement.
{"material": "amorphous Ge₉Te₅₃S₃₈", "family": "selector and phase-change alloys", "design": {"base": "Te", "second": "S", "second_percent": 38, "third": "Ge", "third_percent": 9, "fourth": null, "fourth_percent": 0}, "nominal_atomic_percent": {"Ge": 9.0, "S": 38.0, "Te": 53.0}, "method": "A learned potential (a NEP) cooled 6 melts of about 100 atoms (starting temperature 1200 K) at 0.7 K/ps, under 0.3 GPa, and another, PET-MAD, annealed them. r²SCAN+rVV10 then relaxed each glass's atoms and volume at 0 K. The melts were cooled under a load, which was chosen to bring six trial glasses near their measured densities. So fast a quench leaves more disorder than a real glass has, and the composition may really crystallise or unmix. VASP then calculated the cells in r²SCAN+rVV10 at one k-point, without spin. A cell counts as relaxed if no force is over 0.15 eV/Å. A learned potential proposes how the ions follow a strain or a field, and directions in which it slides are pinned. That can leave one cell's modulus a fifth too high. The moduli are Voigt's averages, an upper bound. Neighbours are counted within 0.4 Å of the sum of their covalent radii but not across four-membered rings, and their means are over the atoms. The mean bond length averages each kind of bond's median. The formation energy is from the elements' crystals and molecules, whose runs had their own cutoff and k-meshes, with no correction. The electrons' responses are plain r²SCAN's. The spectrum is of independent electrons on a finer mesh, with the empty bands raised by HSE06's shift. Tauc's line is fitted where α is 100,000 to 400,000 per cm. The index is at 1550 nm, from that spectrum alone. The index leaves out the defects' absorption, below the Tauc gap or under 0.25 eV in r²SCAN. A nearly gapless cell's index can be a fifth from the others'.", "check_against_measurements": {"summary": "Against measurements on chalcogenide films and glasses, this method's mean error, and its root-mean-square error in a change, were: density 3% low and 4% (32 cases, and 1 with no value); Young's modulus 14% low and 20% (32 cases); index 7% high and 11% (18 cases); dielectric constant κ 4% high and 24% (8 cases, and 2 with no value); Tauc gap 22% low and 29% (27 cases). Over amorphous materials of all sorts, they were 1% high and 2% for 50 bond lengths, and 1% high and 13% for 53 coordination numbers. Between like materials the Tauc gap did no better than predicting no change. There were too few cases to judge dielectric constant κ. No formation energy or thermal conductivity was compared.", "properties": {"density": {"bar": "met", "least_change_taken_as_resolved": "10%"}, "Young's modulus": {"bar": "missed, with an error in a change of 20%, against a bar of 13% and 44% for predicting no change", "least_change_taken_as_resolved": "22%"}, "refractive index": {"bar": "missed, with an error in a change of 11%, against a bar of 3.5% and 22% for predicting no change", "least_change_taken_as_resolved": "13%"}, "mean bond length": {"bar": "missed, with an error in a change of 2.7% among films, against a bar of 2% and 22% for predicting no change", "least_change_taken_as_resolved": "4%"}, "mean coordination number": {"bar": "missed, with an error in a change of 13% (15% among films), against a bar of 10% and 69% for predicting no change", "least_change_taken_as_resolved": "17%"}}, "failed": {"Tauc gap, between like materials": "an error in a change of 29%, against a bar of 9% and 24% for predicting no change"}}, "remarks": ["Tauc's line is fitted to the cells' mean r²SCAN spectrum of independent electrons, raised by that much, where α is 100,000 to 400,000 cm⁻¹."], "density_g_per_cm3": {"mean": 4.535, "standard_error": 0.023, "cells": 5}, "youngs_modulus_gpa": {"mean": 17.763, "standard_error": 0.59, "cells": 5}, "refractive_index": {"mean": 3.973, "standard_error": 0.138, "cells": 3}, "tauc_gap_ev": {"mean": 0.798, "standard_error": 0.054, "cells": 3}, "mean_coordination": {"mean": 2.304, "standard_error": 0.023, "cells": 5}, "mean_bond_length_angstrom": {"mean": 2.52, "standard_error": 0.005, "cells": 5}, "formation_energy_ev_per_atom": {"mean": 0.021, "standard_error": 0.003, "cells": 5}, "reuss_lower_bound_on_youngs_modulus_gpa": 16.427, "neighbours": {"Ge": {"S": {"number": 3.844, "median_distance_angstrom": 2.24}, "Te": {"number": 0.156, "median_distance_angstrom": 2.607}}, "S": {"Ge": {"number": 0.911, "median_distance_angstrom": 2.24}, "S": {"number": 0.253, "median_distance_angstrom": 2.045}, "Te": {"number": 0.789, "median_distance_angstrom": 2.46}}, "Te": {"Ge": {"number": 0.026, "median_distance_angstrom": 2.607}, "S": {"number": 0.566, "median_distance_angstrom": 2.46}, "Te": {"number": 1.675, "median_distance_angstrom": 2.827}}}, "spectrum": {"note": "Near and below the gap it includes the defect states that so fast a quench leaves.", "photon_energy_ev": [0.3, 0.8, 1.3, 1.8, 2.3, 2.8, 3.3, 3.8], "epsilon_2": [0.0, 5.6, 4.376, 8.375, 11.278, 12.443, 11.869, 9.668]}, "notes_on_the_results": {"remarks": ["Cell 1 gave no relaxation. The relaxation stalled.", "Cell 2 gave no response to a field. Its gap in r²SCAN is under 0.25 eV, which is too narrow for a finite field.", "Cell 3 gave no response to a field. Its gap in r²SCAN is under 0.25 eV, which is too narrow for a finite field.", "Cell 4 gave no response to a field. Its gap in r²SCAN is under 0.25 eV, which is too narrow for a finite field.", "HSE06's highest filled and lowest empty levels at Γ, which may be a defect's, lie 0.29, 0.30, 0.17 eV apart in the cells. It puts the six levels on each side of the gap 0.31 eV further apart, on average, than r²SCAN does.", "The cells' own indices are 4.236, 3.877, 3.807, and those cells' mean density is 4.562 g/cm³.", "These cells' mean spectrum absorbs at the index's wavelength (α is about 60,000 cm⁻¹), so that figure is the real part."]}, "run_times": ["melt and quench on a learned NEP in LAMMPS, and an anneal on PET-MAD-S 1.6, 6 runs (100 atoms): 1,146 to 1,179 s each on 4 vCPUs (AMD EPYC).", "r²SCAN+rVV10 relaxation in VASP, 6 runs (100 atoms): 976 to 2,310 s each on 16 vCPUs (AMD EPYC, Intel Xeon).", "a step, with no result, 3 runs: 107 to 161 s each on 16 vCPUs (AMD EPYC, Intel Xeon).", "r²SCAN+rVV10 elastic constants in VASP, 5 runs (100 atoms): 1,197 to 1,926 s each on 16 vCPUs (AMD EPYC, Intel Xeon).", "HSE06 levels in VASP, 3 runs (100 atoms): 233 to 400 s each on 16 vCPUs (AMD EPYC, Intel Xeon).", "r²SCAN optical spectrum in VASP, 3 runs (100 atoms): 458 to 1,597 s each on 16 vCPUs (AMD EPYC, Intel Xeon)."]}